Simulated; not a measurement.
{"formula": "Pd5ZnS", "space_group": "P4/mmm", "property": "plasma frequency and Fermi velocity", "method": {"name": "r²SCAN", "program": "The DFT code and BoltzTraP2 26.3.1", "known_error": "In our tests on 28 metals, its plasma frequencies missed the measured ones by 13% in the median and were mostly too high, most of all in the magnets Fe and FeSn, at 1.7 and 2.6 times the measured."}, "notes": ["BoltzTraP2 interpolated the bands from 450 irreducible k-points. The sums over the Fermi surface are at 300 K, without spin–orbit coupling. The plasma frequency is Drude's, unscreened. All electrons are taken to have one mean free path λ, which isn't calculated. Correlations that make electrons heavier are left out."], "values": {"plasma_frequency_eV": 2.86, "rms_fermi_velocity_1e5_m_per_s": 3.83, "resistivity_times_mean_free_path_1e-16_ohm_m2": 26.2, "lowest_plasma_frequency_eV": 2.64, "highest_plasma_frequency_eV": 3.27, "resistivity_times_mean_free_path_along_best_axis_1e-16_ohm_m2": 23.7, "resistivity_times_mean_free_path_along_worst_axis_1e-16_ohm_m2": 27.7}, "structure": {"cell": {"a": 3.913, "c": 6.812}, "sites": [["Pd", "1a", 0, 0, 0], ["Pd", "4i", 0, 0.5, 0.2846], ["Zn", "1c", 0.5, 0.5, 0], ["S", "1b", 0, 0, 0.5]], "relaxed_in": "r²SCAN", "starting_structure": "a calculated one, made by putting other elements into a structure from the Materials Project or the Crystallography Open Database and relaxing it with the learned potential PET-OMat"}, "ground_state": {"method": "r²SCAN", "program": "dft", "energy_above_hull_meV_per_atom": 5, "magnetic_order": "none"}, "notes_on_the_results": {"notes": ["The plasma frequency is 2.64 eV in the ab plane and 3.27 along c, with a root mean square of 2.86. On their own k-mesh, these sums have 0.32 states per eV and atom at the Fermi level.", "The resistivity times λ is 27.7 × 10⁻¹⁶ Ω m² in the ab plane and 23.7 along c, with a harmonic mean of 26.2."]}, "run_times": {"this_property": ["r²SCAN single point with band energies, 2 runs (7 atoms, 392 k-points): 15 s (bands at 84 k-points) and 15 s (bands at 192 k-points) on 4 vCPUs (AMD EPYC).", "r²SCAN single point with band energies, 3 runs (7 atoms, 392 k-points): from 7 s (bands at 450 k-points) to 9 s (bands at 320 k-points) on 16 vCPUs (AMD EPYC), summing to 25 s.", "BoltzTraP2, band interpolation and Boltzmann transport, 3 runs (7 atoms): from 3 s (4 bands, 84 irreducible k-points) to 5 s (5 bands, 450 irreducible k-points) on 4 vCPUs (AMD EPYC), summing to 12 s.", "Together these used 9.5 vCPU-minutes."]}}